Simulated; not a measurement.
{"formula": "Ag(BF4)F", "space_group": "C2/c", "property": "orbital make-up of the electronic states", "method": {"name": "r²SCAN, with Löwdin's projections of the states", "program": "our DFT code", "known_error": "In our tests on 61 crystals, our DFT code and VASP agreed within 0.05 eV on a centre and 1 point on a share nine times in ten, but another choice of orbitals often changes a share by 10 to 60% of itself, and typically moves a centre by 0.1 eV, or by 0.3 for an early metal's d and 0.7 for a metal's p."}, "notes": ["Our DFT code projects the states on free atoms' orbitals, made orthogonal by Löwdin's method, and our own script averages over energy, so counts and shares are approximate.", "A shell's centre is the mean energy of the middle 80% of its filled states, over all its element's atoms, and its marks are the means around their 10% and 90% points. Its count includes its share of the bonds, so a formally empty shell has one too.", "What a shell has below the lowest energy that is counted, as in the 2s bands of N, O and F, is left out, so its count can be short.", "Energies are from the valence-band top, and states are counted down to −12 eV. A shell may have gaps between its marks, so its centre is a mean and needn't be a level. Weight in a distant band can pull a mark far out, and the centre too.", "The shares of the highest filled and the lowest empty state are means over any states that are degenerate with them. Those within 0.3 eV can differ, since a flatter band nearby can outweigh that state.", "The rest of the states lies in shells that aren't named, such as most elements' outer s, or in no orbital, as between the atoms. Most metals' empty p shells aren't projected on, so their neighbours' counts and shares take in part of that weight.", "The remaining notes are on the crystal's structure and ground state.", "r²SCAN can choose the wrong magnetic order, or give one to a crystal that really has none."], "caution": "The crystal's structure or ground state is in some doubt; see the notes after the results.", "values": {"filled_shells": {"Ag 4d": {"electrons_per_atom": 9.3, "centre_eV": -1.97, "lower_mark_eV": -4.6, "upper_mark_eV": -0.5}, "B 2p": {"electrons_per_atom": 0.8, "centre_eV": -5.76, "lower_mark_eV": -6.1, "upper_mark_eV": -3.9}, "F 2p": {"electrons_per_atom": 5.6, "centre_eV": -3.39, "lower_mark_eV": -6.3, "upper_mark_eV": -1.3}}, "shares_within_0.3_eV_of_the_valence_band_top_percent": {"Ag 4d": 52, "F 2p": 45, "the rest": 3}, "shares_within_0.3_eV_of_the_conduction_band_bottom_percent": {"Ag 4d": 60, "F 2p": 33, "the rest": 6}, "shares_of_the_highest_filled_state_percent": {"Ag 4d": 52, "F 2p": 44, "the rest": 3}, "shares_of_the_lowest_empty_state_percent": {"Ag 4d": 63, "F 2p": 31, "the rest": 5}}, "structure": {"cell": {"a": 7.702, "b": 7.239, "c": 7.702, "beta": 118.8}, "sites": [["Ag", "4c", 0.25, 0.25, 0], ["B", "4e", 0, 0.1799, 0.25], ["F", "4e", 0, 0.6832, 0.25], ["F", "8f", 0.0992, 0.298, 0.1794], ["F", "8f", 0.1361, 0.0719, 0.4045]], "relaxed_in": "r²SCAN", "starting_structure": "a calculated one from the Alexandria database"}, "ground_state": {"method": "r²SCAN", "program": "our DFT code", "energy_above_hull_meV_per_atom": 9, "magnetic_order": "antiferromagnetic"}, "notes_on_the_results": {"notes": ["The remaining notes are on the crystal's structure and ground state.", "The crystal lies 9 meV per atom above another structure of this formula, a measured one (COD 1509211) in space group P4/n.", "Without a U, the gap in r²SCAN of a compound with moments on an open d shell can be several times too narrow."]}, "run_times": {"this_property": ["Our DFT code, r²SCAN single point with density of states (14 atoms, 5×5×5 k-mesh, 12×12×12 k-mesh for the density of states, spin-polarised): 2.0 min on 16 vCPUs (AMD EPYC)."]}}